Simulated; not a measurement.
{"formula": "CsTmZnSe3", "space_group": "Cmcm", "property": "point defect", "of": {"defect": "Al on Zn's site"}, "method": {"name": "DD-RSH-CAM supercell at one k-point, with the atoms held where r²SCAN+rVV10 left them after a search in PBEsol, and corrected for its size", "program": "VASP 6.6.1, with our DFT code for the band gap and the permittivities, and pydefect 0.10.1 for the correction", "known_error": "Seventeen donors' levels were 0.19 eV from measured ones on average, but the six deeper than 0.1 eV were 0.4 off and the worst 1.7."}, "notes": ["Charges from +1 to −1 were calculated, in a supercell of 48 atoms whose images lie 10.0 Å apart. There, at one mean-value k-point, away from Γ, VASP relaxed twelve defect structures with PBEsol, and then, with r²SCAN+rVV10, the best at each charge that the defect held. A relaxation stops, often at its first step in the second functional, once it is predicted to gain under 4 meV more in the first or 8 meV in the second, and that gain is counted. One that runs out of steps may have up to 50 meV left. The size correction (after Kumagai and Oba) uses a static permittivity of 6.7 to 12.2 by axis.", "VASP then ran DD-RSH-CAM on two of the defect's structures and on the perfect cell, with the atoms held. Those are the states that were stable in r²SCAN or might become so, and the hybrid hasn't tested any other charge. The valence-band top is the perfect cell's highest level, moved by r²SCAN's step from its k-point to the true top, and the gap of 3.7 eV is DD-RSH-CAM's by our DFT code. The 4f electrons of Tm are held in the core, so any band edge, level or trapping that they would bring is left out. DD-RSH-CAM's share of exact exchange falls from 100% at short range to 20% at long range, which is the inverse of the crystal's electronic permittivity, and is half way between at 0.4 Å.", "Only the nearest neighbours are listed, so longer bonds may be left out.", "The remaining notes are on the crystal's structure and ground state.", "Tm is calculated as trivalent, with its 4f electrons held in the core, so their moment and levels are left out. Its PAW file is pslibrary's, regenerated with an added f projector that was set by agreement with VASP.", "Tm's empty 4f level may really lie below the conduction band, and narrow the gap.", "The gap in r²SCAN+rVV10 is usually too narrow, unless a real 4f level lies inside it."], "caution": "Some of these results are doubtful; see the notes after them.", "values": {"host_band_gap_eV": 3.66, "stable_charges": null, "transition_levels": [{"charges": "+1/-1", "above_valence_band_eV": null, "below_conduction_band_eV": null}]}, "structure": {"cell": {"a": 4.08, "b": 15.806, "c": 10.761}, "sites": [["Cs", "4c", 0, 0.2583, 0.25], ["Tm", "4a", 0, 0, 0], ["Zn", "4c", 0, 0.5407, 0.25], ["Se", "4c", 0, 0.946, 0.25], ["Se", "8f", 0, 0.3822, 0.5556]], "relaxed_in": "r²SCAN+rVV10", "starting_structure": "a measured one from the Crystallography Open Database"}, "ground_state": {"method": "r²SCAN+rVV10", "program": "our DFT code", "energy_above_hull_meV_per_atom": 0, "magnetic_order_without_4f_moments": "none"}, "notes_on_the_results": {"notes": ["As the Fermi level rises through the gap, the defect's charge seems to go from +1 to −1. (+1/−1) isn't settled: at a charge of 0, the search for a trapped electron found only one that has at most a quarter of its orbital on any one atom, and whose depth this method can't give. Whatever that state's energy, the charges +1 and −1 cross 3.46 eV above the valence-band top and 0.20 eV below the conduction-band bottom, so the donor level is at least that deep. The charge of −1 may not be stable at all, since the state at a charge of 0 may lie lower.", "Counting from the valence-band top, the study from r²SCAN+rVV10's energies, in HSE06's gap of 3.1 eV, has (+1/−1) unsettled at 2.80 eV.", "At a charge of +1, it has 4 Se at 2.36 to 2.44 Å, where Zn had 4 Se at 2.42 to 2.53 Å. At a charge of −1, it has 3 Se at 2.39 to 2.49 Å and 1 Zn at 2.47 Å, where Zn had 4 Se at 2.42 to 2.53 Å (of which 1 Se is now 3.16 Å away), and lies 0.8 Å off the site, and one Zn atom has moved 1.2 Å towards the defect's site."]}, "run_times": {"this_property": ["Our DFT code, r²SCAN DFPT permittivity and Born charges with their ground state (12 atoms, 81 k-points, 768-point k-mesh for the field's response in a reduced basis): 7.5 min on 16 vCPUs (AMD EPYC).", "Our DFT code, RPA@r²SCAN dielectric matrix at one q-point with its ground state (12 atoms, 3 k-points, 1,447 empty bands, 150 eV screening cutoff): 61 s on 16 vCPUs (Intel Xeon).", "Our DFT code, DD-RSH-CAM single point (12 atoms, 48 k-points): 2.6 min on 16 vCPUs (Intel Xeon).", "Our DFT code, DD-RSH-CAM's screened stand-in single point with band energies (12 atoms, 48 k-points, bands at 1 k-point): 3.5 min on 16 vCPUs (Intel Xeon).", "Our DFT code, r²SCAN single point, 2 runs (12 atoms): 14 s (48 k-points) and 20 s (120 k-points) on 4 vCPUs (Intel Xeon).", "Our DFT code, r²SCAN single point with band energies (12 atoms, 48 k-points, bands at 52 k-points): 13 s on 16 vCPUs (Intel Xeon).", "Our DFT code, r²SCAN single point with band energies, 2 runs (12 atoms): 13 s (48 k-points, bands at 8 k-points) and 27 s (81 k-points, bands at 4 k-points) on 4 vCPUs (Intel Xeon).", "Our DFT code, HSE06 single point with band energies (12 atoms, 48 k-points, bands at 1 k-point): 2.8 min on 16 vCPUs (Intel Xeon).", "Our DFT code, r²SCAN DFPT Γ-point phonons, permittivity and Born charges with their ground state (12 atoms, 81 k-points, 768-point k-mesh for the field's response in a reduced basis): 26 min on 16 vCPUs (Intel Xeon).", "pydefect, finite-size charge corrections, 16 runs: 2 to 3 s each on 4 vCPUs, summing to 43 s.", "Its runs, timed or not, include those on the perfect crystal, and the semilocal search for the defect's structures."]}}